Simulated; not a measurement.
{"formula": "YWN3", "space_group": "Pm", "property": "relaxed structure and formation energy", "method": {"name": "r²SCAN", "program": "our DFT code", "known_error": "On compounds other than oxides and halides in our tests, it missed measured formation enthalpies by 0.06 eV per atom and volumes by 1.6% on average. Its competing phases and elements may have used any of our builds. Put on one zero, their energies agreed within 0.13 meV per atom in nine of ten, but about one magnetic run in fifty ended in another state."}, "notes": ["A learned potential took the relaxation's first steps, and DFT finished it. No distortion of lower symmetry was looked for, except any that an order of spins or orbitals brings, so the crystal may be unstable against one.", "The values with spin–orbit coupling rest on a further run, with no atom moved. All the others leave it out. In our tests on six compounds, our DFT code and VASP differed by 0.01 eV per atom on average in the coupling's effect on the formation energy.", "The hull is built from a list of measured and predicted phases of these elements, in the same method. Most of those were relaxed by a learned potential and then loosely by DFT, which in a few left the potential's cell as it was.", "In our tests the cohesive energies of 22 transition metals missed by 0.4 eV per atom on average, and a compound carries its elements' errors in proportion.", "A label such as N1 counts that element's sites, in the structure's order.", "The formation energy is relative to hcp Y (ferromagnetic in r²SCAN, unlike the real metal; the moments lower that metal by about 40 meV per Y atom), bcc W and N₂ molecules.", "The gap in r²SCAN is typically 20 to 30% too narrow, by our tests."], "structure": {"cell": {"a": 4.05, "b": 3.618, "c": 5.605, "beta": 111.84}, "sites": [["Y", "1a", 0, 0, 0], ["W", "1b", 0.272, 0.5, 0.6306], ["N", "1a", 0.3996, 0, 0.7932], ["N", "1b", 0.1128, 0.5, 0.2879], ["N", "1b", 0.8561, 0.5, 0.7048]], "relaxed_in": "r²SCAN", "before_relaxation": {"source": "a calculated one from the Alexandria database", "space_group": "Pm", "cell": {"a": 4.079, "b": 3.641, "c": 5.627, "beta": 111.09}, "sites": [["Y", "1a", 0, 0, 0], ["W", "1b", 0.2784, 0.5, 0.6311], ["N", "1a", 0.4029, 0, 0.7943], ["N", "1b", 0.1225, 0.5, 0.2875], ["N", "1b", 0.8579, 0.5, 0.704]]}}, "values": {"formation_energy_eV_per_atom": -1.143, "energy_above_hull_meV_per_atom": 81, "cohesive_energy_eV_per_atom": 6.43, "band_gap_eV": 1.27, "gap_is_direct": true, "least_direct_gap_eV": 1.27, "density_g_per_cm3": 6.86, "volume_Å3_per_atom": 15.24, "magnetic_order": "none", "formation_energy_with_spin_orbit_eV_per_atom": -1.13, "band_gap_with_spin_orbit_eV": 1.28, "least_direct_gap_with_spin_orbit_eV": 1.28, "dimensions_of_bonding": 3, "is_polar": true, "nearest_neighbours_Å": {"W–N": 1.78, "Y–N": 2.27}, "neighbours": {"Y": "6 N at 2.27 to 2.37 Å, 4 W (2 at 3.24 and 2 at 3.42 Å) and 2 Y at 3.62 Å", "W": "5 N at 1.78 to 2.24 Å and 4 Y (2 at 3.24 and 2 at 3.42 Å)", "N1": "2 W at 2.00 Å (129° apart) and 2 Y at 2.27 and 2.31 Å", "N2": "1 W at 1.78 Å and 2 Y at 2.35 Å", "N3": "2 W at 1.88 and 2.24 Å and 2 Y at 2.37 Å"}, "shortest_distances_of_other_pairs_Å": {"W–W": 3.62}, "lowest_mixture_of_other_formulas": [{"formula": "W2N3", "space_group": "Cm", "share_of_atoms": 0.5, "formation_energy_eV_per_atom": -0.562, "structure_is_from": "the Materials Project"}, {"formula": "YN", "space_group": "Fm-3m", "share_of_atoms": 0.4, "formation_energy_eV_per_atom": -1.959, "structure_is_from": "the Materials Project"}, {"formula": "N2", "space_group": "Pa-3", "share_of_atoms": 0.1, "formation_energy_eV_per_atom": -0.016, "structure_is_from": "the Materials Project"}], "energy_above_that_mixture_meV_per_atom": -77}, "notes_on_the_results": {"notes": ["Through its 6 N, Y shares edges with 2 Y and 4 W, and corners with 2 Y (Y–N–Y 124°) and 2 W. Through its 5 N, W shares edges with 4 Y, and corners with 2 Y and 4 W (W–N–W 129 to 158°).", "The crystal lies 81 meV per atom above another structure of this formula, one from our own calculations in space group Pnma. That structure has a formation energy of −1.223 eV per atom and 14.8 Å³ per atom, and is listed with 20 atoms in its primitive cell. On its own mesh of k-points, that structure's gap is 2.4 eV in r²SCAN.", "No moments survive from a start with parallel spins.", "The band gap is direct, at Γ."]}, "run_times": {"relaxation_and_ground_state": ["The learned potential PET-MAD, first guess at the structure, which DFT may not use (5 atoms): 10 s on 4 vCPUs (AMD EPYC).", "Our DFT code, r²SCAN single point, 3 runs (5 atoms): from 7 s (72 k-points) to 11 s (490 k-points) on 4 vCPUs (AMD EPYC), summing to 26 s.", "Our DFT code, r²SCAN relaxation (5 atoms, 120 k-points, 8 steps): 13 s on 4 vCPUs (AMD EPYC).", "Our DFT code, r²SCAN single point with band energies, 2 runs (5 atoms, 120 k-points): 6 s (bands at 11 k-points) and 10 s (bands at 217 k-points) on 4 vCPUs (AMD EPYC).", "Our DFT code, r²SCAN+SOC single point with band energies (5 atoms, 72 k-points, bands at 12 k-points): 9 s on 4 vCPUs (AMD EPYC).", "Together these used 4.9 vCPU-minutes."]}}